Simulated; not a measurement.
{"formula": "LaAu6Al4", "space_group": "P-6m2", "property": "optical response and colour of a metal", "method": {"name": "r²SCAN", "program": "dft", "known_error": "In our tests on 21 metals, its reflectance near 633 nm missed the measured one by 4 percentage points in the median, but by 19 to 28 in copper, TiN and AuAl₂, and in an earlier test by 38 in VN."}, "notes": ["The spectrum is that of independent particles, without local fields or spin–orbit coupling. The free electrons' damping isn't calculated, but taken as 0.1 eV. The transitions between bands are smeared by 0.1 eV, and their lifetimes, which would smooth peaks and dips, are left out.", "A reflectance is a flat surface's at normal incidence, and the colour is that of its mirror reflection in daylight. They and ε are means over polarisations. The film is free-standing and has that mean ε, and the sunlight is AM1.5G. The sphere is far smaller than the wavelength, and a value for a range is a mean over photon energy.", "r²SCAN puts the filled d bands of Au too high, so any transitions from them begin too low, in a true metal by some tenths of an eV. r²SCAN misplaces the f levels of La, so the transitions from or to them are unreliable.", "The lowest plasmon is taken as the first energy at which ε₁ rises through zero with an ε₂ under 2, or under 5 if that zero is sharp. The strongest peak of energy loss can lie far higher. Over 8 eV ε₁ often grazes zero, so the plasmon can be many eV wide, and another zero could have counted. Its energy hasn't been tested against measurement."], "structure": {"cell": {"a": 7.391, "c": 4.279}, "sites": [["La", "1a", 0, 0, 0], ["Au", "3j", 0.5339, 0.4661, 0], ["Au", "3k", 0.1966, 0.8034, 0.5], ["Al", "1c", "1/3", "2/3", 0], ["Al", "3k", 0.7978, 0.2022, 0.5]], "relaxed_in": "r²SCAN", "starting_structure": "a guess, made by putting other elements into another crystal's structure, and relaxing or resizing it with learned potentials"}, "values": {"unscreened_plasma_energy_of_free_electrons_eV": 5.05, "least_unscreened_plasma_energy_over_polarisations_eV": 4.7, "polarisation_of_plasmon_and_onset": "along c", "lowest_plasmon_eV": 11.88, "interband_onset_eV": null, "reflectance_percent": {"450 nm": 56, "550 nm": 60, "633 nm": 65, "650 nm": 65}, "permittivity_at_633_nm": {"ε1": -9.4, "ε2": 20}, "interband_ε2": {"0.5 eV": 79, "0.75 eV": 56, "1 eV": 38, "1.25 eV": 33, "1.5 eV": 30, "2 eV": 19, "3 eV": 13, "5 eV": 6.1}, "plasmonic_quality_−ε1/ε2_at_633_nm": 0.46, "colour_CIELAB": {"L*": 82, "a*": 2, "b*": 5, "C*": 5}, "sunlight_absorbed_by_an_opaque_piece_percent": 34, "daylight_through_a_10_nm_film_percent": 24, "width_of_hyperbolic_range_eV": 0.0, "absorption_of_a_small_sphere_in_water_um2_per_um3": {"400 to 700 nm": 17, "700 to 1350 nm": 4.2}, "mean_interband_ε2_from_800_to_2500_nm": 44}, "ground_state": {"method": "r²SCAN", "program": "dft", "energy_above_hull_meV_per_atom": 11, "magnetic_order": "none"}, "notes_on_the_results": {"notes": ["The free electrons' plasma energy is 5.05 eV (4.7 across c and 5.7 along c). The plasmon is given for light polarised along c, where the crystal conducts best. That polarisation's ε₁ first rises through zero at 6.56 eV, but with an ε₂ of 4.8 that is too damped to count as a plasmon. With such a loss a zero counts only if its width is under a fifth of its energy, and this one's width is 5.85 eV. The lowest zero that is sharp, or has little loss, is the plasmon at 11.88 eV.", "For light polarised along c, the ε₂ of the transitions between bands is already over 1 at 0.3 eV, the lowest energy that is looked at, so no onset is given. A clear window, in which it stays under 1 just above the plasmon, is looked for only where the plasmon lies under 5 eV.", "At 633 nm, depending on the polarisation, it reflects 62% across c and 70% along c, a contrast of 7 points by the unrounded values.", "The absorption of a small sphere of it in water has no strong, clear peak between 0.5 and 5 eV, but rises to 87 μm² per μm³ by 5 eV. The sphere's plasmon needs ε₁ near −3.5 and a small ε₂."]}, "run_times": {"this_property": ["r²SCAN single point with independent-particle optics (11 atoms, 360 k-points, 143 bands, k·p interpolation between the k-points): 2.0 min on 4 vCPUs (AMD EPYC)."]}}